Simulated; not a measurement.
{"formula": "Ca2MgGeN", "space_group": "P4/mmm", "property": "optical response and colour of a metal", "method": {"name": "r²SCAN", "program": "dft", "known_error": "In our tests on 21 metals, its reflectance near 633 nm missed the measured one by 4 percentage points in the median, but by 19 to 28 in copper, TiN and AuAl₂, and in an earlier test by 38 in VN."}, "notes": ["The spectrum is that of independent particles, without local fields or spin–orbit coupling. The free electrons' damping isn't calculated, but taken as 0.1 eV. The transitions between bands are smeared by 0.1 eV, and their lifetimes, which would smooth peaks and dips, are left out.", "A reflectance is a flat surface's at normal incidence, and the colour is that of its mirror reflection in daylight. They and ε are means over polarisations. The film is free-standing and has that mean ε, and the sunlight is AM1.5G. The sphere is far smaller than the wavelength, and a value for a range is a mean over photon energy. The dip is the lowest clear local minimum from 390 to 750 nm, and its place is only rough.", "The lowest plasmon is taken as the first energy at which ε₁ rises through zero with an ε₂ under 2, or under 5 if that zero is sharp. The strongest peak of energy loss can lie far higher."], "structure": {"cell": {"a": 4.927, "c": 4.068}, "sites": [["Ca", "2e", 0, 0.5, 0.5], ["Mg", "1a", 0, 0, 0], ["Ge", "1c", 0.5, 0.5, 0], ["N", "1b", 0, 0, 0.5]], "relaxed_in": "r²SCAN", "starting_structure": "a calculated one from the Alexandria database"}, "values": {"unscreened_plasma_energy_of_free_electrons_eV": 3.31, "least_unscreened_plasma_energy_over_polarisations_eV": 2.19, "polarisation_of_plasmon_and_onset": "along c", "lowest_plasmon_eV": 2.06, "interband_onset_eV": null, "width_of_clear_window_above_plasmon_eV": 0.0, "reflectance_percent": {"450 nm": 33, "550 nm": 27, "633 nm": 33, "650 nm": 35}, "permittivity_at_633_nm": {"ε1": 7.2, "ε2": 2.6}, "dip_in_reflectance": {"wavelength_nm": 570, "reflectance_percent": 26}, "interband_ε2": {"0.5 eV": 13, "0.75 eV": 13, "1 eV": 7.5, "1.25 eV": 3.9, "1.5 eV": 1.9, "2 eV": 2.8, "3 eV": 13, "5 eV": 7.9}, "colour_CIELAB": {"L*": 60, "a*": 6, "b*": -7, "C*": 9}, "sunlight_absorbed_by_an_opaque_piece_percent": 60, "daylight_through_a_10_nm_film_percent": 57, "width_of_hyperbolic_range_eV": 0.57, "absorption_of_a_small_sphere_in_water_um2_per_um3": {"400 to 700 nm": 13, "700 to 1350 nm": 12}, "mean_interband_ε2_from_800_to_2500_nm": 8.0}, "ground_state": {"method": "r²SCAN", "program": "dft", "energy_above_hull_meV_per_atom": 79, "magnetic_order": "none"}, "notes_on_the_results": {"notes": ["The free electrons' plasma energy is 3.31 eV (2.2 across c and 4.8 along c). The plasmon is given for light polarised along c, where the crystal conducts best. With the transitions between bands, the lowest plasmon lies at 2.06 eV, where that polarisation's ε₁ rises through zero and ε₂, with the free electrons' part, is 1.7. By axis, the lowest plasmons are: none under 8 eV (a zero at 0.47 eV is too damped) across c and 2.06 eV along c.", "Up to 8 eV, the mean ε₂ of the transitions between bands has local peaks of 15 at 0.6 eV, 13 at 3.0 eV and 9.2 at 4.8 eV. For light polarised along c, the ε₂ of the transitions between bands is already over 1 at 0.3 eV, the lowest energy that is looked at, so no onset is given. It is over 1 at the plasmon, so no clear window, in which it would stay under 1, opens there.", "At 633 nm, by axis, ε is 11 + 3.1i across c and −1.1 + 1.7i along c. Depending on the polarisation, it reflects 30% across c and 38% along c, a contrast of 7 points by the unrounded values.", "Between 0.5 and 5 eV, a small sphere of it in water absorbs with its most prominent peak at 1.76 eV, where its cross-section for each volume is 32 μm² per μm³ and ε is −3.3 + 2.0i for the polarisation that absorbs most. By 5 eV that cross-section has risen further, to 67. The sphere's plasmon needs ε₁ near −3.5 and a small ε₂.", "From 1.32 eV to 1.89 eV the crystal is hyperbolic: ε₁ is negative for one polarisation and positive for another, and in both larger in size than ε₂. The loss matters least at 1.46 eV, where ε is 5.3 + 2.0i across c and −8.2 + 3.2i along c. Its lower end is set by the positive ε₁, and just beyond it ε is 3.2 + 3.2i across c. Its upper end is set by the negative ε₁, and just beyond it ε is −1.7 + 1.8i along c."]}, "run_times": {"this_property": ["r²SCAN single point with independent-particle optics (5 atoms, 588 k-points, 294-point k-mesh for the optics, 65 bands, k·p interpolation between the k-points): 27 s on 4 vCPUs (AMD EPYC)."]}}